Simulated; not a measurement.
{"series": "Core levels after adsorption of oxidants on bare Ru(0001)", "what_changes": "the oxidant", "about": "These values are gathered from the members' own records, and the series may have further members that aren't given here. A pair of members is compared in the methods that have both. The methods disagree on it if two put it in opposite orders, each by more than any stated margin, and it's otherwise too close to tell if one is within that margin. Signs are counted likewise. A percentage is null where the mean size is within the margin. Agreement between methods doesn't show that they're right.", "quantities": [{"quantity": "O 1s binding energy from the Fermi level, in eV", "methods_and_checks": ["Plane-wave PAW DFT in VASP 6.6.1, as the difference of total energies with and without a core hole, corrected on a surface for the hole's periodic images. Each functional takes the same structure, which r²SCAN+rVV10 in our DFT code relaxed, mostly from a learned potential's proposal. Each element's binding energies are tied to one measured line, so the functionals' agreement on their size shows little, and it's their changes between members that test them. The runs have a frozen core, and on our test molecules r²SCAN's 2p shifts of Al, Si, P and S were on average 6 to 7% larger than all-electron PySCF's, by up to 0.6 eV, and some metals' were off by as large a share or more. A small shift whose initial- and final-state parts nearly cancel can be off by a larger one. A member with unlike atoms of an element gives the sort that its note names. Unless the quantity names an element, that atom can be of another element from one member to the next, as the one that binds comes first. Outside metals each face has its own zero, its vacuum level, so a change of binding energy between faces includes that of their potentials, and spectra wouldn't show it as it stands. Members can differ in their site and coverage, and their own records have the known errors."], "members": [{"member": "H2O", "note": "1s of O in H2O, bonded to 2 H, and to Ru of the surface", "r²SCAN": 533.22, "RPBE": 533.14, "PBEsol": 533.11}, {"member": "O2", "note": "1s of O in O2, bonded to O, and to 2 Ru of the surface", "r²SCAN": 531.04, "RPBE": 531.12, "PBEsol": 531.33}, {"member": "N2O", "note": "1s of O in N2O, bonded to N, and to Ru of the surface", "r²SCAN": 530.1, "RPBE": 530.21, "PBEsol": 530.38}, {"member": "CO2", "note": "1s of O in CO2, bonded to C, and to Ru of the surface", "r²SCAN": 530.23, "RPBE": 530.3, "PBEsol": 530.44}], "agreement": {"margin": 0.1, "all methods": {"on_each_member's_sign": {"agree": 4, "disagree": 0}, "on_each_pair's_order": {"agree": 5, "disagree": 0, "too_close_to_tell": 1}}, "RPBE against r²SCAN": {"on_each_member's_sign": {"agree": 4, "disagree": 0}, "on_each_pair's_order": {"agree": 5, "disagree": 0, "too_close_to_tell": 1}, "mean_difference": 0.045, "mean_absolute_difference_as_percent_of_the_mean_size": 0.0, "mean_absolute_difference_in_changes_between_members_as_percent_of_their_mean_size": 5.7}, "PBEsol against r²SCAN": {"on_each_member's_sign": {"agree": 4, "disagree": 0}, "on_each_pair's_order": {"agree": 5, "disagree": 0, "too_close_to_tell": 1}, "mean_difference": 0.168, "mean_absolute_difference_as_percent_of_the_mean_size": 0.0, "mean_absolute_difference_in_changes_between_members_as_percent_of_their_mean_size": 12.5}}}, {"quantity": "shift of the named atom's line from the free molecule's, in eV", "methods_and_checks": ["Plane-wave PAW DFT in VASP 6.6.1, as the difference of total energies with and without a core hole, corrected on a surface for the hole's periodic images. Each functional takes the same structure, which r²SCAN+rVV10 in our DFT code relaxed, mostly from a learned potential's proposal. Each element's binding energies are tied to one measured line, so the functionals' agreement on their size shows little, and it's their changes between members that test them. The runs have a frozen core, and on our test molecules r²SCAN's 2p shifts of Al, Si, P and S were on average 6 to 7% larger than all-electron PySCF's, by up to 0.6 eV, and some metals' were off by as large a share or more. A small shift whose initial- and final-state parts nearly cancel can be off by a larger one. A member with unlike atoms of an element gives the sort that its note names. Unless the quantity names an element, that atom can be of another element from one member to the next, as the one that binds comes first. Outside metals each face has its own zero, its vacuum level, so a change of binding energy between faces includes that of their potentials, and spectra wouldn't show it as it stands. Members can differ in their site and coverage, and their own records have the known errors."], "members": [{"member": "H2O", "note": "1s of O in H2O, bonded to 2 H, and to Ru of the surface; counted from free H2O's O bonded to 2 H", "r²SCAN": -1.63, "RPBE": -1.89, "PBEsol": -1.62}, {"member": "N2O", "note": "1s of O in N2O, bonded to N, and to Ru of the surface; counted from free N2O's O bonded to N", "r²SCAN": -6.66, "RPBE": -6.57, "PBEsol": -6.26}, {"member": "CO2", "note": "1s of O in CO2, bonded to C, and to Ru of the surface; counted from free CO2's O bonded to C", "r²SCAN": -6.16, "RPBE": -6.09, "PBEsol": -5.81}], "agreement": {"margin": 0.1, "all methods": {"on_each_member's_sign": {"agree": 3, "disagree": 0}, "on_each_pair's_order": {"agree": 3, "disagree": 0}}, "RPBE against r²SCAN": {"on_each_member's_sign": {"agree": 3, "disagree": 0}, "on_each_pair's_order": {"agree": 3, "disagree": 0}, "mean_difference": -0.0333, "mean_absolute_difference_as_percent_of_the_mean_size": 2.9, "mean_absolute_difference_in_changes_between_members_as_percent_of_their_mean_size": 7.0}, "PBEsol against r²SCAN": {"on_each_member's_sign": {"agree": 3, "disagree": 0}, "on_each_pair's_order": {"agree": 3, "disagree": 0}, "mean_difference": 0.253, "mean_absolute_difference_as_percent_of_the_mean_size": 5.3, "mean_absolute_difference_in_changes_between_members_as_percent_of_their_mean_size": 7.8}}}, {"quantity": "shift from the substrate's own line, of a surface atom that the species has changed, in eV", "methods_and_checks": ["Plane-wave PAW DFT in VASP 6.6.1, as the difference of total energies with and without a core hole, corrected on a surface for the hole's periodic images. Each functional takes the same structure, which r²SCAN+rVV10 in our DFT code relaxed, mostly from a learned potential's proposal. Each element's binding energies are tied to one measured line, so the functionals' agreement on their size shows little, and it's their changes between members that test them. The runs have a frozen core, and on our test molecules r²SCAN's 2p shifts of Al, Si, P and S were on average 6 to 7% larger than all-electron PySCF's, by up to 0.6 eV, and some metals' were off by as large a share or more. A small shift whose initial- and final-state parts nearly cancel can be off by a larger one. A member with unlike atoms of an element gives the sort that its note names. Unless the quantity names an element, that atom can be of another element from one member to the next, as the one that binds comes first. Outside metals each face has its own zero, its vacuum level, so a change of binding energy between faces includes that of their potentials, and spectra wouldn't show it as it stands. Members can differ in their site and coverage, and their own records have the known errors."], "members": [{"member": "H2O", "note": "3d5/2 of surface Ru bonded to 9 Ru, and to O of the species", "r²SCAN": -0.17, "RPBE": -0.18, "PBEsol": -0.14}, {"member": "O2", "note": "3d5/2 of surface Ru bonded to 9 Ru, and to O of the species", "r²SCAN": -0.19, "RPBE": -0.19, "PBEsol": -0.16}, {"member": "N2O", "note": "3d5/2 of surface Ru bonded to 9 Ru, and to N of the species", "r²SCAN": -0.17, "RPBE": -0.17, "PBEsol": -0.15}, {"member": "CO2", "note": "3d5/2 of surface Ru bonded to 9 Ru, and to C of the species", "r²SCAN": -0.28, "RPBE": -0.27, "PBEsol": -0.27}], "agreement": {"margin": 0.1, "all methods": {"on_each_member's_sign": {"agree": 4, "disagree": 0}, "on_each_pair's_order": {"agree": 0, "disagree": 0, "too_close_to_tell": 6}}, "RPBE against r²SCAN": {"on_each_member's_sign": {"agree": 4, "disagree": 0}, "on_each_pair's_order": {"agree": 0, "disagree": 0, "too_close_to_tell": 6}, "mean_difference": 0.0, "mean_absolute_difference_as_percent_of_the_mean_size": 2.5, "mean_absolute_difference_in_changes_between_members_as_percent_of_their_mean_size": null}, "PBEsol against r²SCAN": {"on_each_member's_sign": {"agree": 4, "disagree": 0}, "on_each_pair's_order": {"agree": 2, "disagree": 0, "too_close_to_tell": 4}, "mean_difference": 0.0225, "mean_absolute_difference_as_percent_of_the_mean_size": 11.1, "mean_absolute_difference_in_changes_between_members_as_percent_of_their_mean_size": null}}}]}